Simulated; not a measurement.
{"material": "amorphous Hf₆₀Y₃₀Al₁₀ oxynitride with 50% N", "nominal_atomic_percent": {"Al": 4.1, "Hf": 24.59, "N": 29.51, "O": 29.51, "Y": 12.3}, "how_its_cells_were_made": "The learned potential PET-MAD-S 1.6 cooled 6 melts of about 101 atoms (starting temperature 4400 to 4500 K) at 97 to 99 K/ps, with its pressure corrected to DFT's, to 45% of their starting temperature, and then to 300 K in a few ps. VASP, in r²SCAN+rVV10 without spin, then relaxed each glass's atoms and volume at 0 K. Springs kept the hot anions from pairing. So fast a quench leaves more disorder than a real glass has, and the composition may really crystallise or unmix.", "cells": 6, "density": {"method": "The volume that VASP's r²SCAN+rVV10 gave after the learned potential's quench.", "known_error": "It was 4% from the measured density (root mean square) in 45 oxide glasses and dense films.", "g_per_cm3": 7.99}, "thermal_conductivity": {"method": "Calculated by the harmonic theory of Allen and Feldman, in r²SCAN+rVV10 without spin, by our plane-wave PAW DFT code. That relaxed each cell's atoms again at its volume, to 0.003 eV/Å, and found its force constants by perturbation theory, at 500 eV and Γ. They were interpolated to 4×4×4 wavevectors, with the long-ranged forces of the Born charges. A mode's diffusivity sums its couplings to the others by the heat flux, and we gave that sum's delta function a Gaussian's standard deviation of 1.1 meV, which is four spacings of the lower half of the modes. The modes have Bose–Einstein statistics, and the structure is frozen at every temperature. Anharmonicity, the long free paths of sound waves, any electrons' heat and a film's interfaces are left out.", "known_error": "It usually reads low, and it failed its check on films. For about 55 bulk oxide glasses at room temperature, it gave a median 0.8 of the measured value, and 0.65 to 1.1 for eight in ten. About a quarter of those were measured as diffusivities, which we multiplied by our own heat capacities. For 19 oxide and nitride films the median was 0.8 too, but that range was 0.5 to 1.6, and it predicted the changes between one laboratory's films no better than assuming none. In–Zn and In–Ga–Zn oxides read 0.45 to 0.75, and no oxide of Hf or Zr could be checked. Other temperatures are nearly unchecked, and the cold values can be much lower still, as Si₃N₄'s was at 100 K.", "numerical_tests": "In tests on three to fourteen oxide cells each, other k-points, a higher cutoff or HSE06 moved the value at 300 K by under 2%. Twice the atoms moved Al₂O₃'s by 2%, and SiO₂'s by −1 ± 8%. VASP's force constants, with our own sum, agreed within 3% in two cells.", "cautions": ["Some of these results are doubtful; see the notes after them."], "at_300_k_w_per_m_k": 0.774, "its_standard_error_over_the_cells": 0.01, "by_cell_at_300_k_w_per_m_k": {"1": 0.771, "2": 0.734, "3": 0.785, "4": 0.755, "5": 0.791, "6": 0.811}, "thermal_diffusivity_at_300_k_mm2_per_s": 0.332, "by_temperature_w_per_m_k": {"100 K": 0.404, "150 K": 0.541, "200 K": 0.644, "250 K": 0.72, "300 K": 0.774, "400 K": 0.843, "500 K": 0.881, "600 K": 0.904}, "notes_on_the_results": {"cautions": ["In cells 2 and 6, the Bragg reflections are near or over our limit for a glass, so there may be some crystalline order."]}}, "minimum_thermal_conductivity": {"method": "Cahill and Pohl's formula, for comparison, with the speeds of sound from Voigt's averages of VASP's r²SCAN+rVV10 elastic constants. For those a learned potential proposed how the ions follow a strain.", "known_error": "For about 75 oxides and nitrides, the value at 300 K was a median 1.0 times the measured one, and 0.7 to 1.6 for eight in ten. Such cells' Young's moduli average about a fifth under the measured ones, so the speeds are probably a tenth low.", "longitudinal_and_transverse_speeds_km_per_s": [5.03, 2.65], "at_300_k_w_per_m_k": 0.91, "at_high_temperature_w_per_m_k": 1.0}, "thermodynamics": {"method": "Our harmonic sums over the same r²SCAN+rVV10 modes of our DFT code, at constant volume.", "known_error": "They weren't checked against measurements. They leave out anharmonicity, expansion, the glass transition and the configurational entropy.", "heat_capacity_j_per_g_k": {"100 K": 0.127, "150 K": 0.185, "200 K": 0.232, "250 K": 0.267, "300 K": 0.292, "400 K": 0.325, "500 K": 0.344, "600 K": 0.355}, "vibrational_entropy_at_300_k_j_per_k_and_mole_of_atoms": 20.6, "zero_point_energy_mev_per_atom": 67.2}, "vibrations": {"method": "Our sums over the same harmonic r²SCAN+rVV10 modes and Allen–Feldman diffusivities of our DFT code, with the cells pooled. A participation ratio is 1 where all atoms share a mode's energy equally.", "known_error": "They weren't checked against measurements. In four cells of various glasses, VASP's wavenumbers agreed within about 5 cm⁻¹ (root mean square). So small a cell describes the lowest band poorly, and overstates a localised mode's participation ratio.", "columns": ["per cent of the modes", "their mean diffusivity in mm²/s", "per cent of the conductivity at 300 K", "their mean participation ratio at Γ", "per cent of the infrared intensity at Γ, by the Born charges of every cell"], "by_wavenumber_per_cm": {"0 to 50": [1.8, 0.879, 6.3, 0.19, 0.1], "50 to 100": [8.3, 0.5, 16.3, 0.25, 0.8], "100 to 150": [11.6, 0.399, 17.8, 0.26, 1.5], "150 to 200": [9.5, 0.345, 12.2, 0.29, 2.6], "200 to 250": [7.9, 0.252, 7.2, 0.3, 5.5], "250 to 300": [6.3, 0.222, 4.8, 0.29, 9.6], "300 to 350": [6.3, 0.248, 5.0, 0.28, 11.7], "350 to 400": [6.7, 0.278, 5.7, 0.28, 13.1], "400 to 450": [6.6, 0.289, 5.4, 0.29, 10.6], "450 to 500": [6.7, 0.296, 5.2, 0.27, 12.3], "500 to 550": [6.1, 0.286, 4.2, 0.28, 8.9], "550 to 600": [5.3, 0.276, 3.2, 0.25, 7.4], "600 to 650": [4.5, 0.284, 2.5, 0.25, 4.8], "650 to 700": [3.7, 0.274, 1.8, 0.24, 4.1], "700 to 750": [3.6, 0.235, 1.4, 0.18, 3.0], "750 to 800": [2.6, 0.159, 0.6, 0.12, 1.4], "800 to 850": [1.7, 0.116, 0.3, 0.07, 1.6], "850 to 900": [0.6, 0.043, 0.0, 0.04, 0.6], "900 to 950": [0.1, 0.008, 0.0, 0.02, 0.1], "950 to 1000": [0.1, 0.033, 0.0, 0.02, 0.2]}}, "dielectric_response": {"method": "Perturbation theory in r²SCAN+rVV10 by our DFT code, on a shifted 2×2×2 mesh, with the ions' part from the harmonic modes at Γ. One soft mode can dominate that part in a cell, so these are medians over every cell.", "known_error": "These weren't themselves checked against measurements. In 356 oxide cells both constants were a median 2% above those of a method in VASP, whose static constant erred by about 25% against measured oxides. That one was 1.6 to 1.8 times too high for five of nine films with much La or Zr, and only 0.4 to 0.6 of the four highest measured constants, those of Nb₂O₅, SrTa₂O₆, LaLuO₃ and a bismuth borate.", "electronic_dielectric_constant": 5.52, "static_dielectric_constant": 22.8, "mean_born_charges_e": {"Al": 2.8, "Hf": 4.61, "N": -3.2, "O": -2.64, "Y": 3.84}}, "run_times": ["r²SCAN+rVV10 relaxation, perturbation theory with a field and Allen–Feldman sums in our DFT code, 6 runs (100 to 105 atoms): 768 to 1,109 s each on 16 vCPUs (AMD EPYC)."]}